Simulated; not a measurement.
{"step": "AlH(CH3)2Cl* → AlH(CH3)Cl* + CH3*", "face": "θ-CuAl₂(101)", "about": "Part of a network of reactions for the thermal atomic layer deposition of CuAl2 on itself. The slab was cut from the crystal at rev-vdW-DF2's lattice (a = 6.044, c = 4.870 Å), and is 6.3 Å thick, with its lowest 42% of atoms held and Al and Cu outermost. In rev-vdW-DF2 its surface energy is 20% above that of the lowest face that was tried, (001), at chemical potentials midway between those of the film's equilibria with its two neighbouring solids. In rev-vdW-DF2's tests of this slab with Cl, CO and an adatom, a finer k-mesh than the energies' moved an energy of adsorption by up to 0.03 eV (2.5%), a wider cell (where the site was the same) by 0.01 eV (1.1%), and more held layers by 0.11 eV (10.4%), where the percentages are of those energies' mean size. By rev-vdW-DF2's static energies this ending would take up more Al even at the film's Al-poor limit, so a lone fragment here binds to a face that would probably be partly covered. The film is taken to be this form of the crystal, though it may grow in another, or be amorphous.", "method": "Plane-wave PAW DFT in our DFT code. rev-vdW-DF2 made the structures and vibrations, from starts that learned potentials proposed, and r²SCAN+rVV10, optB88-vdW and RPBE are single points on those structures. optB88-vdW is close kin to rev-vdW-DF2, so their agreement shows little, and RPBE has no dispersion, so it binds large fragments too weakly. A star marks what is adsorbed. Each fragment is alone in its cell on a clean face, where a film that grows is crowded and rough. Energies are electronic, with no zero-point energy unless they say so. The slab is Al48Cu24, with its lowest 30 atoms held, in a cell of 1.41 nm² by 25 Å, with a dipole correction. Its k-mesh is 2×2 shifted for structures and 3×3 shifted for energies, which are extrapolated from a Gaussian smearing of 0.2 eV. Each energy had a search for lower electronic states. rev-vdW-DF2's also tested for a magnet, and the other methods have spin only where it found one. Wavenumbers are with the slab held still, so by the reduced mass the stretch of a bond to one of its atoms is too low, by up to about half where that atom is much the lighter. Reactants and products are each at their lowest found, and apart, from runs that aren't among those timed here. Atoms count as bonded within 1.22 times the sum of their covalent radii plus 0.1 Å, and hollows of different stacking aren't told apart.", "search": "The learned potential PET-MAD began 18 scans and 40 guesses with the bonds half made, and refined the lowest, which it also tried at 24 other places. Another learned potential climbed from 32 copies of the lowest tops. A second search began from a low pose of AlH(CH3)2Cl* that DFT had relaxed, and DFT also tried pulling that apart. DFT tried 6 of the lowest paths, and a lower one may exist. Moves between sites and conformers are taken to be faster than the step. One calculator jumped between all these structures, which is the likely cause of any warning on its trajectory's energy.", "known_errors": ["Against 15 barriers of small molecules on Ru, Rh, Ir and NiAl, derived from measurements (three are those of functionals that match molecular beams, one of them RPBE), the mean absolute error was 0.41 eV (46% of the mean size) in rev-vdW-DF2, 0.50 (55%) in r²SCAN+rVV10, 0.35 (39%) in optB88-vdW and 0.16 (18%) in RPBE. On average rev-vdW-DF2 put the 7 from the gas 0.56 eV (77%) too low, the 5 splittings on the surface 0.29 eV (31%) too low and the 3 recombinations 0.28 eV (22%) too high. In rev-vdW-DF2, 29 differences between them of over 0.2 eV (0.87 on average) were 58% off, and 86% had the right sign. So rev-vdW-DF2 missed our pass mark (0.2 eV and 25%, with differences under 50% off and 85% right in sign). RPBE met it. Trends between faces are barely tested. No measured case had a halogen, a precursor or a large ligand, or was on Mo or a silicide.", "In all 26 whole reactions that were checked against tabulated enthalpies (of metal halides, carbonyls and RuO₄), all four methods put the way from the gaseous precursor to the film too far uphill, by a mean 1.6 to 1.9 eV a molecule (47% to 57% of the mean size). Their spread doesn't show this error, and how it's shared among the steps is unknown.", "A random 162 steps were searched again on PET-MAD alone, about three times as hard and from another seed. In rev-vdW-DF2 its top was over 0.1 eV lower (about 14% of a typical barrier) in 24, and that much higher in 11. Only 10 of the lower ones were converged saddles that lead to the products, and those were at most 0.5 eV lower.", "As a test of the program alone, VASP made r²SCAN+rVV10 single points on the same structures for 1099 steps of smaller fragments without spin. Its barriers differed from our DFT code's by a mean 0.004 eV (0.6% of their mean size), and by at most 0.03."], "outcome": "The top is a saddle that was converged on DFT's forces, with a negative curvature along its mode. DFT relaxations from its two sides gave the structures before and after it. Those could stop at 0.05 eV/Å, so either may be a shelf and no true minimum.", "top_above_the_reactants_eV": {"r²SCAN+rVV10": 1.06, "optB88-vdW": 0.75, "RPBE": 0.88}, "reaction_energy_eV": {"rev-vdW-DF2": -0.06, "r²SCAN+rVV10": 0.06, "optB88-vdW": -0.06, "RPBE": -0.01, "range": "0.12 eV, of values near zero (0.12 eV without RPBE)", "signs": "differ"}, "rates": {"about": "By transition-state theory, at kT/h over the highest in free energy of the top and the two sides, with no tunnelling, diffusion or count of equivalent paths. Where two fragments meet, a constant is per site, and is to be multiplied by both coverages. The adsorbate's atoms vibrate harmonically on a rigid slab, with imaginary modes and those under 50 cm⁻¹ raised to that, which understates the entropy of what is loosely bound.", "°C": [200, 300, 400], "forward": {"rev-vdW-DF2_zero_point_change_to_the_top_eV": 0.03, "rev-vdW-DF2_prefactor_over_the_top_at_300_°C_per_s": "1.9e+12", "log10_rate_constant_per_s": {"rev-vdW-DF2": [3.5, 5.0, 6.1], "r²SCAN+rVV10": [0.7, 2.7, 4.2], "optB88-vdW": [4.0, 5.5, 6.5], "RPBE": [2.7, 4.3, 5.5], "range": [3.3, 2.8, 2.3], "range_without_RPBE": [3.3, 2.8, 2.3]}}, "backward": {"rev-vdW-DF2_zero_point_change_to_the_top_eV": 0.01, "rev-vdW-DF2_prefactor_over_the_top_at_300_°C_per_s": "2.4e+12", "log10_rate_constant_per_s": {"rev-vdW-DF2": [3.2, 4.8, 5.9], "r²SCAN+rVV10": [1.6, 3.5, 4.8], "optB88-vdW": [3.7, 5.2, 6.3], "RPBE": [2.8, 4.5, 5.6], "range": [2.1, 1.7, 1.5], "range_without_RPBE": [2.1, 1.7, 1.5]}}}, "in_rev-vdW-DF2": {"apart": {"AlH(CH3)2Cl*": "Al to 1 Al and 1 Cu; Cl to 1 Al; H to 1 Al and 1 Cu", "AlH(CH3)Cl*": "Al to 1 Al and 1 Cu; Cl to 1 Al; H to 1 Al", "CH3*": "C to 1 Al"}, "along_the_path": {"before": {"eV_against_the_top_on_the_structures_mesh": -0.18, "parting_Al1–C2_Å": 2.11, "bonded": "Al to 1 Al; C to 1 Al; H to 1 Al"}, "top": {"eV_against_the_top_on_the_structures_mesh": 0.0, "parting_Al1–C2_Å": 2.64, "bonded": "Al to 1 Al; C to 1 Al; H to 1 Al"}, "after": {"eV_against_the_top_on_the_structures_mesh": -0.73, "parting_Al1–C2_Å": 3.85, "bonded": "Al to 2 Al and 1 Cu; C to 1 Al; Cl to 1 Al; H to 1 Al"}}, "at_the_top": {"bonds_to_the_slab_Å": {"Al1–Al(s)": [2.88], "C2–Al(s)": [2.05], "H11–Al(s)": [1.81]}, "own_bonds_Å": {"Al1–C6": 1.95, "Al1–Cl10": 2.13, "Al1–H11": 1.64}, "bader_charge_e": -0.95, "bader_charges_e": {"Al1": 2.22, "C2": -0.77, "C6": -0.74, "Cl10": -0.83}, "work_function_eV": {"clean": 4.6, "with_it": 4.6}, "largest_move_of_a_slab_atom_Å": 0.18, "wavenumbers_cm-1": "140i 27 43 69 81 106 122 150 164 176 196 414 447 521 547 615 650 661 687 1073 1178 1179 1379 1392 1392 1403 1663 2867 2931 2947 2995 3009 3018", "structure_Å": "Al1 0.00 0.00 2.16; C2 -1.91 -1.83 2.03; H3 -2.03 -1.12 2.88; H4 -1.15 -2.58 2.30; H5 -2.87 -2.36 1.99; C6 1.29 -1.16 3.04; H7 0.88 -1.50 4.01; H8 1.55 -2.04 2.44; H9 2.22 -0.60 3.25; Cl10 -0.91 1.62 3.19; H11 -0.46 0.12 0.60; Al(s) -1.84 -0.97 0.17"}}, "notes_on_the_results": {"doubts": ["AlH(CH3)2Cl* is 0.10 eV higher in rev-vdW-DF2 in the lowest pose found with no bond past the usual limit."]}, "run_times": ["a search for a fragment's poses with the learned potential PET-MAD (83 atoms): 503 s on 16 vCPUs (AMD EPYC).", "a search for a step's saddles with the learned potential PET-MAD, 2 runs (83 atoms): 1,868 to 1,875 s each on 16 vCPUs (AMD EPYC).", "rev-vdW-DF2 search for a saddle and its ends in our DFT code, with the learned potential PET-MAD choosing the steps, 4 runs (83 atoms): 572 to 2,486 s each on 16 vCPUs (AMD EPYC, Intel Xeon).", "rev-vdW-DF2 relaxation of a slab in our DFT code (72 atoms): 53 s on 16 vCPUs (Intel Xeon).", "rev-vdW-DF2 single point on a slab in our DFT code, with a search for lower electronic states, 3 runs (72 to 83 atoms): 18 to 295 s each on 16 vCPUs (AMD EPYC, Intel Xeon).", "r²SCAN+rVV10 single point on a slab in our DFT code, with a search for lower electronic states, 2 runs (72 to 83 atoms): 120 to 322 s each on 16 vCPUs (AMD EPYC, Intel Xeon).", "optB88-vdW single point on a slab in our DFT code, with a search for lower electronic states, 2 runs (72 to 83 atoms): 32 to 138 s each on 16 vCPUs (Intel Xeon).", "RPBE single point on a slab in our DFT code, with a search for lower electronic states, 2 runs (72 to 83 atoms): 27 to 72 s each on 16 vCPUs (AMD EPYC, Intel Xeon).", "searches for saddles and their ends with a learned potential, and not DFT (83 atoms): 30 s on one shared H100.", "rev-vdW-DF2 force constants of an adsorbate by finite differences in our DFT code, 2 runs (83 atoms): 413 to 570 s each on 16 vCPUs (AMD EPYC, Intel Xeon)."]}